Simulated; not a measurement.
{"material": "amorphous Hf₅₈Ta₂₈Zr₉Al₅ oxide", "family": "amorphous high-κ oxides", "design": {"base": "Hf", "second": "Ta", "second_percent": 28, "third": "Al", "third_percent": 5, "fourth": "Zr", "fourth_percent": 9, "nitrogen": 0}, "nominal_atomic_percent": {"Al": 1.61, "Hf": 18.62, "O": 67.9, "Ta": 8.99, "Zr": 2.89}, "method": "The learned potential PET-MAD-S 1.6 cooled 6 melts of about 98 atoms (starting temperature 4300 to 4500 K) at 95 to 300 K/ps, with its pressure corrected to DFT's, to 45% of their starting temperature, and then to 300 K in a few ps. r²SCAN+rVV10 then relaxed each glass's atoms and volume at 0 K. Springs kept the hot anions from pairing. So fast a quench leaves more disorder than a real glass has, and the composition may really crystallise or unmix. VASP then calculated the cells in r²SCAN+rVV10 at one k-point, without spin. A cell counts as relaxed if no force is over 0.15 eV/Å. A learned potential proposes how the ions follow a strain or a field, and directions in which it slides are pinned. That can leave one cell's modulus a fifth too high. The moduli are Voigt's averages, an upper bound. Neighbours are counted within 1.32 times the cation's usual distance to its three nearest anions, and their means are over the cations. The mean bond length averages each kind of bond's median. The formation energy is from the elements' crystals and molecules, whose runs had their own cutoff and k-meshes, with no correction. The electrons' responses are plain r²SCAN's. The spectrum is of independent electrons on a finer mesh, with the empty bands raised by HSE06's shift. Tauc's line is fitted where α is 30,000 to 200,000 per cm, and no gap is given where it ends well below the cells' lowest transitions. The index is at 633 nm, from ε∞ in a finite field, with that spectrum's dispersion.", "check_against_measurements": {"summary": "Against measurements on dense films and bulk glasses of oxides and oxynitrides, this method's mean error, and its root-mean-square error in a change, were: density 1% low and 5% (45 cases); Young's modulus 18% low and 21% (29 cases); index 1% high and 3% (34 cases); dielectric constant κ 3% low and 37% (76 cases); Tauc gap 13% low and 23% (31 cases, and 1 with no value). Over amorphous materials of all sorts, they were 1% high and 2% for 50 bond lengths, and 1% high and 13% for 53 coordination numbers. No formation energy or thermal conductivity was compared.", "properties": {"density": {"bar": "met", "least_change_taken_as_resolved": "12%"}, "Young's modulus": {"bar": "missed, with an error in a change of 21% (23% among films), against a bar of 11% and 64% for predicting no change", "least_change_taken_as_resolved": "26%"}, "refractive index": {"bar": "missed, with an error in a change of 4.1% among films, against a bar of 3.5% and 19% for predicting no change", "least_change_taken_as_resolved": "7%"}, "dielectric constant κ": {"bar": "missed, with an error in a change of 37% (45% among films), against a bar of 15% and 90% for predicting no change", "least_change_taken_as_resolved": "57%"}, "Tauc gap": {"bar": "missed, with an error in a change of 23%, against a bar of 9% and 39% for predicting no change", "least_change_taken_as_resolved": "26%"}, "mean bond length": {"bar": "missed, with an error in a change of 2.7% among films, against a bar of 2% and 22% for predicting no change", "least_change_taken_as_resolved": "4%"}, "mean coordination number": {"bar": "missed, with an error in a change of 13% (15% among films), against a bar of 10% and 69% for predicting no change", "least_change_taken_as_resolved": "17%"}}}, "density_g_per_cm3": {"mean": 8.29, "standard_error": 0.043, "cells": 6}, "youngs_modulus_gpa": {"mean": 124.508, "standard_error": 8.22, "cells": 4}, "refractive_index": {"mean": 2.089, "standard_error": 0.008, "cells": 4}, "static_dielectric_constant": {"mean": 18.299, "standard_error": 0.488, "cells": 4}, "tauc_gap_ev": {"mean": 4.928, "standard_error": 0.03, "cells": 4}, "mean_coordination": {"mean": 6.106, "standard_error": 0.023, "cells": 6}, "mean_bond_length_angstrom": {"mean": 2.064, "standard_error": 0.004, "cells": 6}, "formation_energy_ev_per_atom": {"mean": -3.479, "standard_error": 0.007, "cells": 6}, "reuss_lower_bound_on_youngs_modulus_gpa": 91.451, "neighbours": {"Al": {"O": {"number": 4.444, "median_distance_angstrom": 1.793}}, "Hf": {"O": {"number": 6.282, "median_distance_angstrom": 2.104}}, "O": {"Al": {"number": 0.1, "median_distance_angstrom": 1.793}, "Hf": {"number": 1.728, "median_distance_angstrom": 2.104}, "Ta": {"number": 0.792, "median_distance_angstrom": 1.989}, "Zr": {"number": 0.265, "median_distance_angstrom": 2.128}}, "Ta": {"O": {"number": 5.981, "median_distance_angstrom": 1.989}}, "Zr": {"O": {"number": 6.235, "median_distance_angstrom": 2.128}}}, "spectrum": {"note": "Near and below the gap it includes the defect states that so fast a quench leaves.", "photon_energy_ev": [3.9, 4.4, 4.9, 5.4, 5.9, 6.4, 6.9, 7.4, 7.9], "epsilon_2": [0.0, 0.0, 0.046, 0.355, 1.327, 2.705, 4.022, 4.851, 5.138]}, "notes_on_the_results": {"remarks": ["1 of the 6 melts showed Bragg peaks at first, and ended amorphous only when cooled again, faster.", "Cell 1 gave no elastic constants. They came out unstable, which this method's noise can cause.", "Cell 3 gave no elastic constants. They came out unstable, which this method's noise can cause.", "HSE06's highest filled and lowest empty levels at Γ, which may be a defect's, lie 5.08, 4.66, 4.82, 4.90 eV apart in the cells. It puts the six levels on each side of the gap 1.09 eV further apart, on average, than r²SCAN does.", "Tauc's line is fitted to the cells' mean r²SCAN spectrum of independent electrons, raised by that much, where α is 30,000 to 200,000 cm⁻¹. α first reaches 10,000 cm⁻¹ at 5.10 eV and 100,000 cm⁻¹ at 5.75 eV.", "The cells' own indices are 2.077, 2.104, 2.075, 2.099, and those cells' mean density is 8.325 g/cm³."]}, "run_times": ["melt and quench on the learned potential PET-MAD-S 1.6 (with VASP's single points, to correct its pressure), 6 runs (96 to 100 atoms): 3,994 to 6,217 s each on 4 vCPUs (AMD EPYC, Intel Xeon).", "r²SCAN+rVV10 relaxation in VASP, 6 runs (96 to 100 atoms): 248 to 833 s each on 16 vCPUs (AMD EPYC, Intel Xeon).", "r²SCAN response to a field in VASP, 4 runs (96 to 100 atoms): 869 to 1,505 s each on 16 vCPUs (AMD EPYC, Intel Xeon).", "r²SCAN+rVV10 force constants in VASP, 4 runs (96 to 100 atoms): 396 to 1,139 s each on 16 vCPUs (AMD EPYC, Intel Xeon).", "r²SCAN+rVV10 elastic constants in VASP, with no result, 2 runs: 1,178 to 1,482 s each on 16 vCPUs (Intel Xeon).", "HSE06 levels in VASP, 4 runs (96 to 100 atoms): 171 to 218 s each on 16 vCPUs (AMD EPYC, Intel Xeon).", "r²SCAN optical spectrum in VASP, 4 runs (96 to 100 atoms): 606 to 792 s each on 16 vCPUs (AMD EPYC, Intel Xeon).", "r²SCAN+rVV10 elastic constants in VASP, 4 runs (96 to 100 atoms): 997 to 1,301 s each on 16 vCPUs (Intel Xeon)."]}